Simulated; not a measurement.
{"material": "A free film of rutile (P4₂/mnm) GeO2 with (101) faces, 4 layers of cations thick, at its crystal's own lattice, bare", "series": ["A free film of a compound in the phase rutile (P4₂/mnm) with (101) faces, 4 layers of cations thick, at its crystal's own lattice, bare. What changes is the compound.", "A free film of rutile (P4₂/mnm) GeO2 with (101) faces, at its crystal's own lattice, bare. What changes is the thickness."], "method": "Plane-wave PAW DFT in VASP 6.6.1, with static nuclei and a 600 eV cutoff, on a neutral periodic film of Ge8O16 with 14 Å of vacuum and a dipole correction. It was cut from the crystal's r²SCAN+rVV10 structure (indexed on a cell of 4.404, 4.404 and 2.875 Å at 90.0°, 90.0° and 90.0°), with a face of 4.404 × 5.259 Å at 90.0°. Energies are on a 2×3 k-mesh that is shifted off Γ. Levels are on a 4×4 one with Γ, which can miss a band's edge, and so are HSE06's energies, as differences from r²SCAN+rVV10's. One-shot HSE06 is HSE06's energy and levels on r²SCAN+rVV10's orbitals, without self-consistency. There is no vibrational energy, substrate or electrode. The learned potential PET-MAD, with an electrostatic term of ours, relaxed 163 arrangements of a face on 1 cut between the layers of cations, with the inside held, and then 10 whole films. It also relaxed 4 starts made from the forms that like films take at another thickness or strain, in a smaller cell or in a like compound. With steps from PET-MAD, r²SCAN+rVV10 relaxed 2 structures, and this is the lowest that keeps the phase. The others ended +0.02 eV from it. No larger cell was searched, and no other phase unless this film or a like one fell into it. Every atom was free, with no symmetry. The other functionals' values are single points on that structure and on its crystal's. By our own marks, a film keeps its phase if at most a twentieth of its middle layers' bonds break, as few are new, and as vectors they lie within 0.35 Å of the crystal's on average. A bond that moves by over 1.2 Å counts as broken.", "known_errors": ["r²SCAN+rVV10's bare surface energies, as means over Wulff shapes, against 17 measured on oxides, nearly all by calorimetry on powders: 28% off on average (our mark is 25%), and 7 are too large in size; the changes between them are 79% off (mark 50%), and 37 of 49 go the right way. This missed our marks. The measurements disagree too: monoclinic ZrO2 has 3.45 J/m² by its heat of solution (Radha et al., 2009), and 1.93 by that of adsorbing water (Drazin and Castro, 2015).", "r²SCAN+rVV10's shifts of the outer atoms, against 18 from diffraction on TiO2, Al2O3, MgO and ZnO: 64% off on average (our mark is 40%), and 12 are too large in size; 16 of 18 have the right sign. This missed our marks.", "The crystals' ionisation energies in HSE06, one-shot or self-consistent, against 9 from photoemission on oxides and GaN: 7% off on average (our mark is 10%), and 3 are too large in size; the changes between them are 71% off (mark 50%), and 24 of 27 go the right way. This missed our marks.", "A search with twice the effort, from another seed, found a lower form, by over 0.02 J/m², in 0 of 40 bare films that keep their phase. The largest gain was 0.00 J/m², or 0% of their mean surface energy.", "The records give the forms so found, but a film with no such start may have missed as much.", "In PBEsol, Quantum ESPRESSO's energies for each area differ from VASP's by 1.1% on average, in 82 of our bare films.", "On average over the 15 of our bare GeO2 films that had both, one-shot HSE06 differs from self-consistent HSE06 by 0.5% in the energy for each area, +0.01 eV (+0.1%) in the ionisation energy and -0.02 eV (-0.6%) in the gap."], "thickness_at_the_crystal's_density_nm": 0.96, "r²SCAN+rVV10_phase": "Of the 36 bonds that its middle has as cut, it has broken 0, and it has made 0 new. As vectors they lie 0.18 Å from the crystal's. The coordination there is 6.0. So it keeps its phase.", "energies": {"about": "The film's energy over that of its crystal, for the area of its two faces, so it's their mean.", "surface_energy_J_per_m2": {"r²SCAN+rVV10": 2.055, "r²SCAN": 1.787, "PBEsol": 1.602, "LDA": 1.936, "one-shot HSE06": 1.603, "spread_as_percent_of_the_main_value": 22}, "the_compound's_usual_phase": "rutile (P4₂/mnm)", "the_film's_energy_over_that_phase's_crystal_meV_per_cation": {"r²SCAN+rVV10": 742.7, "r²SCAN": 645.8, "PBEsol": 579.2, "LDA": 699.9, "one-shot HSE06": 579.3}}, "r²SCAN+rVV10_stress": {"about": "The film's stress beyond its crystal's, as the mean of its two faces. It's positive where a face would shrink, and x is along the cell's first axis.", "surface_stress_N_per_m": {"xx": 0.42, "yy": 1.61, "xy": 0.0}}, "levels_eV": {"the_top's_vacuum_over_the_bottom's": {"r²SCAN+rVV10": 0.0, "r²SCAN": 0.0, "PBEsol": 0.0, "LDA": 0.0}, "about_the_edges": "Against the vacuum beside each face. The film's own edges are its last filled and first empty levels, wherever in the film they lie. The crystal's edges are those of the bulk, placed by the mean potential at the middle layers' cations, so they leave out surface states and confinement.", "the_film's_own_edges": {"r²SCAN+rVV10": {"top": {"ionisation_energy": 7.79, "electron_affinity": 5.62}, "bottom": {"ionisation_energy": 7.79, "electron_affinity": 5.62}, "gap": 2.17}, "one-shot HSE06": {"top": {"ionisation_energy": 8.68, "electron_affinity": 5.3}, "bottom": {"ionisation_energy": 8.68, "electron_affinity": 5.3}, "gap": 3.38}}, "the_crystal's_edges": {"r²SCAN+rVV10": {"top": {"ionisation_energy": 7.76, "electron_affinity": 5.29}, "bottom": {"ionisation_energy": 7.76, "electron_affinity": 5.29}, "gap": 2.46}, "one-shot HSE06": {"top": {"ionisation_energy": 8.65, "electron_affinity": 4.97}, "bottom": {"ionisation_energy": 8.65, "electron_affinity": 4.97}, "gap": 3.68}}}, "r²SCAN+rVV10_structure": {"about": "Coordinations are Hoppe's effective ones, with their weighted bond lengths. An anion's charge is Bader's, with its hydrogens'. A face's anions are those down to 1.2 Å under its outer layer of cations.", "space_group_within_0.05_A": "P2_1/c", "its_cut_leaves_two_like_faces": true, "the_crystal": {"coordination": 6.0, "bond_A": 1.887, "bader_charge_e": 2.59, "anions": ["4 O on 3 cations at 1.89 Å, -1.30 e"]}, "layers_of_cations_from_the_top": {"coordination": [4.1, 6.0, 6.0, 4.1], "bond_A": [1.812, 1.886, 1.886, 1.812], "bader_charge_e": [2.45, 2.58, 2.58, 2.45]}, "spacings_between_them_A": [2.399, 2.427, 2.398], "their_changes_from_the_crystal's_percent": [-0.4, 0.8, -0.4], "each_face's_anions_and_any_foreign_ones_inside": {"top": ["4 O on 2 cations at 1.83 Å, -1.22 e"], "bottom": ["4 O on 2 cations at 1.83 Å, -1.22 e"]}, "cell_A": [[4.404, 0.0, 0.0], [0.0, 5.259, 0.0], [0.0, 0.0, 22.9]], "fractional_positions": {"O": "0.1709 0.6342 0.6952; 0.3292 0.1342 0.6952; 0.8189 0.1080 0.6288; 0.6812 0.6080 0.6288; 0.2057 0.3729 0.5826; 0.2944 0.8729 0.5826; 0.6968 0.3067 0.5200; 0.8033 0.8067 0.5200; 0.1968 0.0762 0.4799; 0.3033 0.5762 0.4799; 0.7057 0.0100 0.4174; 0.7944 0.5100 0.4174; 0.3188 0.2749 0.3712; 0.1813 0.7749 0.3712; 0.6709 0.7483 0.3048; 0.8291 0.2483 0.3048", "Ge": "0.0752 0.3531 0.6577; 0.4249 0.8531 0.6577; 0.9873 0.0914 0.5530; 0.5128 0.5914 0.5530; 0.4873 0.2916 0.4470; 0.0128 0.7916 0.4470; 0.5750 0.0294 0.3423; 0.9251 0.5294 0.3423"}}, "run_times": ["a crystal's r²SCAN+rVV10 relaxation in VASP, with steps from PET-MAD, 2 runs (6 to 12 atoms): 347 to 884 s each on 16 vCPUs (AMD EPYC).", "a search of the faces with the learned potential PET-MAD, 2 runs (24 atoms): 78 to 122 s each on 16 vCPUs (AMD EPYC, Intel Xeon).", "a film's r²SCAN+rVV10 relaxation in VASP, with steps from PET-MAD, 2 runs (24 atoms): 347 to 884 s each on 16 vCPUs (AMD EPYC, Intel Xeon).", "relaxations with the learned potential PET-MAD (24 atoms): 30 s on 8 vCPUs (AMD EPYC).", "a film's single points in VASP, in r²SCAN+rVV10, r²SCAN, PBEsol and the LDA, with Bader's charges by critic2 (24 atoms): 511 s on 16 vCPUs (AMD EPYC).", "a film's one-shot HSE06 single point in VASP, after one in r²SCAN+rVV10 (24 atoms): 425 s on 16 vCPUs (Intel Xeon).", "a crystal's single points in VASP, in r²SCAN+rVV10, r²SCAN, PBEsol and the LDA, with Bader's charges by critic2 (6 atoms): 152 s on 8 vCPUs (Intel Xeon).", "a crystal's one-shot HSE06 single point in VASP, after one in r²SCAN+rVV10, 2 runs (6 atoms): 217 to 287 s each on 16 vCPUs (Intel Xeon).", "a crystal's single points in VASP, in r²SCAN+rVV10, r²SCAN, PBEsol and the LDA, with Bader's charges by critic2 (6 atoms): 267 s on 16 vCPUs (AMD EPYC)."]}